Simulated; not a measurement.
{"material": "amorphous Zr₀.₆La₀.₄O₁.₈ on Ga₂AsSb", "family": "amorphous insulators on silicon, germanium and other cubic channels", "design": {"channel": "Ga2AsSb", "host": "Zr", "guest": "La", "share": 0.4, "nitrogen": 0}, "what": "one periodic stack of amorphous Zr₀.₆La₀.₄O₁.₈ and Ga₂AsSb(001), with two interfaces", "formula": "Ga48La20Zr30As20O102Sb20", "method": "A stack is periodic, with two abrupt interfaces on Ga₂AsSb(001), and has no native oxide, interlayer, hydrogen or fixed charge. Both of the channel's faces end in Ga. The insulator has just enough extra anions to take the electrons of the faces' cut bonds. The channel is an unstrained, ordered cell of eight atoms, and not a random alloy. The insulator was melted and quenched between the faces by the learned potential PET-MAD, with every mass set to 25 u, under restraints that keep the channel whole, its back bonds free of anions, the anions apart and the film unpolarised. Then r²SCAN relaxed it for up to about eight steps at one k-point, with the channel's inner planes held, and lined up the two sides by the potentials at their atoms. The insulator's edges are medians over 6 cells of the glass alone, which PET-MAD quenched and r²SCAN relaxed. They are from PBE0 with 1/ε∞ of exact exchange, in one snapshot of PET-MAD's zero-point and 300 K vibrations. The channel's edges are HSE06's at r²SCAN's lattice, with the valence edge raised as spin–orbit coupling raises r²SCAN's. The code is our DFT code, but for the channel's lattice and spin–orbit shift and the glass's ε∞, which are VASP's.", "check_against_measurements": {"summary": "This method failed its check, against internal photoemission from one group on 12 channels and photoemission from seven groups on silicon. Between channels, a change in the insulator's conduction edge over the channel's valence edge was 0.68 eV off (root mean square), where 0.5 was allowed and predicting no change gives 0.70. A change of insulator was 0.69 eV off for electrons, against 0.64, and 0.87 for holes, against 0.92. Without silica, both were about twice as far off as predicting no change. Against internal photoemission, the conduction edges of insulators other than silica lay 0.5 eV too low on silicon, on average, and 0.5 eV too high on germanium. Barriers for holes were 0.7 eV too high on average, and Al₂O₃'s and HfO₂'s on silicon 0.9 to 2.3 eV too high. Nine of the alloy channels weren't compared, SiGe among them. The channel's gap, which the barrier for electrons subtracts, is unchecked, as are the density, the permittivity and the bonds.", "properties": {}}, "caveats": ["The potential feels no long-range field, and it sets where the ions near the interface end up, and so the interface's dipole. Melting eight pairs again in r²SCAN moved their mean barriers by up to 0.7 eV, and the standard errors leave that out.", "A stack has a gap if r²SCAN gives it over 0.3 eV at its one k-point. The others are averaged in, and the mean is unsound if they are the majority.", "By our own rule, a cell is partly crystallised if its cations' strongest Bragg peak is over half a perfect crystal's. Glassy ones have 0.15 to 0.4 of it, and some lie between.", "The hybrid's gaps of these glasses can miss those of real films by about 2 eV either way. Silica's is 9.9 eV against a measured 8.9 (Afanas'ev and Stesmans, 2000)."], "this_stack": {"electron_barrier_ev": 2.365, "hole_barrier_ev": 2.762, "r2scan_gap_at_one_k_point_ev": 1.143}, "mean_of_all_stacks": {"electron_barrier_ev": 2.282, "hole_barrier_ev": 2.845, "percent_with_a_gap": 90.0}, "partly_crystallised": false, "strongest_bragg_peak_of_the_cations": 0.209, "mean_atom_of_the_channel_faces": {"bonds_to_insulator_anions": 2.062, "bonds_to_insulator_cations": 0.0, "bonds_along_the_face": 0.0, "share_with_under_four_bonds": 0.062}, "largest_force_left_ev_angstrom": 0.119, "quench_ps": 13.8, "structure_from_learned_potential": {"lattice_angstrom": [[11.814, 0.0, 0.0], [0.0, 11.814, 0.0], [0.0, 0.0, 33.072]], "sites_fractional": [["Ga", 0.0316, 0.025, 0.4414], ["Ga", 0.218, 0.2667, 0.4477], ["Ga", 0.0116, 0.5149, 0.4384], ["Ga", 0.2133, 0.7304, 0.4409], ["Ga", 0.5327, 0.0235, 0.4524], ["Ga", 0.7269, 0.2485, 0.4652], ["Ga", 0.5283, 0.4984, 0.4516], ["Ga", 0.7469, 0.7035, 0.4478], ["As", 0.1215, 0.3796, 0.3963], ["Sb", 0.3743, 0.1333, 0.4098], ["As", 0.1301, 0.8813, 0.3976], ["Sb", 0.3805, 0.6201, 0.4069], ["As", 0.6297, 0.3668, 0.4053], ["Sb", 0.869, 0.1395, 0.4045], ["As", 0.6316, 0.8719, 0.4099], ["Sb", 0.8752, 0.6242, 0.3923], ["Ga", 0.006, 0.2458, 0.3559], ["Ga", 0.2484, 0.0077, 0.3573], ["Ga", 0.0145, 0.758, 0.3543], ["Ga", 0.2473, 0.5054, 0.3569], ["Ga", 0.5089, 0.2504, 0.3595], ["Ga", 0.7454, 0.0014, 0.3601], ["Ga", 0.51, 0.7507, 0.3607], ["Ga", 0.7326, 0.4918, 0.3562], ["As", 0.125, 0.125, 0.3126], ["Sb", 0.375, 0.375, 0.3126], ["As", 0.125, 0.625, 0.3126], ["Sb", 0.375, 0.875, 0.3126], ["As", 0.625, 0.125, 0.3126], ["Sb", 0.875, 0.375, 0.3126], ["As", 0.625, 0.625, 0.3126], ["Sb", 0.875, 0.875, 0.3126], ["Ga", 0.0087, 0.0, 0.2679], ["Ga", 0.2413, 0.25, 0.2679], ["Ga", 0.0087, 0.5, 0.2679], ["Ga", 0.2413, 0.75, 0.2679], ["Ga", 0.5087, 0.0, 0.2679], ["Ga", 0.7413, 0.25, 0.2679], ["Ga", 0.5087, 0.5, 0.2679], ["Ga", 0.7413, 0.75, 0.2679], ["As", 0.125, 0.375, 0.2233], ["Sb", 0.375, 0.125, 0.2233], ["As", 0.125, 0.875, 0.2233], ["Sb", 0.375, 0.625, 0.2233], ["As", 0.625, 0.375, 0.2233], ["Sb", 0.875, 0.125, 0.2233], ["As", 0.625, 0.875, 0.2233], ["Sb", 0.875, 0.625, 0.2233], ["Ga", 0.0087, 0.25, 0.1786], ["Ga", 0.2413, 0.0, 0.1786], ["Ga", 0.0087, 0.75, 0.1786], ["Ga", 0.2413, 0.5, 0.1786], ["Ga", 0.5087, 0.25, 0.1786], ["Ga", 0.7413, 0.0, 0.1786], ["Ga", 0.5087, 0.75, 0.1786], ["Ga", 0.7413, 0.5, 0.1786], ["As", 0.125, 0.125, 0.134], ["Sb", 0.375, 0.375, 0.134], ["As", 0.125, 0.625, 0.134], ["Sb", 0.375, 0.875, 0.134], ["As", 0.625, 0.125, 0.134], ["Sb", 0.875, 0.375, 0.134], ["As", 0.625, 0.625, 0.134], ["Sb", 0.875, 0.875, 0.134], ["Ga", 0.0049, 0.0005, 0.0864], ["Ga", 0.2385, 0.251, 0.0905], ["Ga", 0.0074, 0.4985, 0.0899], ["Ga", 0.2475, 0.7503, 0.0867], ["Ga", 0.5121, 0.9947, 0.0877], ["Ga", 0.7444, 0.2499, 0.0904], ["Ga", 0.5058, 0.5035, 0.0894], ["Ga", 0.7424, 0.7526, 0.0893], ["As", 0.1222, 0.3725, 0.046], ["Sb", 0.3603, 0.1178, 0.0441], ["As", 0.134, 0.8797, 0.0406], ["Sb", 0.381, 0.623, 0.0406], ["As", 0.6333, 0.3864, 0.0452], ["Sb", 0.8658, 0.1285, 0.043], ["As", 0.6375, 0.8769, 0.0421], ["Sb", 0.8817, 0.6309, 0.0446], ["Ga", 0.022, 0.2369, 0.0009], ["Ga", 0.2109, 0.0271, 0.9893], ["Ga", 0.0503, 0.7207, 0.002], ["Ga", 0.2295, 0.499, 0.002], ["Ga", 0.5299, 0.2295, 0.0169], ["Ga", 0.7269, 0.0246, 0.9895], ["Ga", 0.5335, 0.7388, 0.9985], ["Ga", 0.7313, 0.5311, 0.9998], ["O", 0.7359, 0.4339, 0.8766], ["O", 0.6571, 0.1092, 0.4668], ["O", 0.5482, 0.846, 0.8757], ["O", 0.6624, 0.9506, 0.9398], ["O", 0.8683, 0.0075, 0.9617], ["O", 0.4922, 0.6908, 0.7962], ["O", 0.5566, 0.577, 0.8572], ["O", 0.7718, 0.2233, 0.9108], ["O", 0.6831, 0.112, 0.7579], ["O", 0.4774, 0.9828, 0.5025], ["Zr", 0.3606, 0.4378, 0.9119], ["Zr", 0.8704, 0.3769, 0.9093], ["O", 0.9948, 0.2693, 0.7811], ["O", 0.2794, 0.4082, 0.961], ["Zr", 0.9243, 0.1202, 0.9216], ["O", 0.0451, 0.3505, 0.6982], ["O", 0.5269, 0.4336, 0.9245], ["O", 0.6126, 0.7756, 0.7256], ["Zr", 0.5419, 0.9744, 0.5621], ["La", 0.9749, 0.7122, 0.6743], ["La", 0.3094, 0.6056, 0.8168], ["O", 0.3075, 0.0182, 0.9445], ["O", 0.6384, 0.1105, 0.8359], ["O", 0.1358, 0.7025, 0.8269], ["O", 0.1564, 0.4209, 0.596], ["O", 0.4625, 0.8338, 0.9637], ["O", 0.0992, 0.1235, 0.9731], ["O", 0.4622, 0.2226, 0.753], ["Zr", 0.6168, 0.7439, 0.8364], ["O", 0.4297, 0.986, 0.7416], ["O", 0.6445, 0.2983, 0.591], ["La", 0.2797, 0.0546, 0.7023], ["Zr", 0.8439, 0.9894, 0.6488], ["O", 0.8008, 0.3025, 0.7396], ["O", 0.1418, 0.8539, 0.5713], ["La", 0.5849, 0.2639, 0.8841], ["O", 0.9947, 0.9028, 0.6504], ["O", 0.1987, 0.4364, 0.8208], ["O", 0.2451, 0.926, 0.6394], ["Zr", 0.2787, 0.7783, 0.6052], ["O", 0.6258, 0.3383, 0.817], ["O", 0.1017, 0.6283, 0.4593], ["O", 0.382, 0.8858, 0.5657], ["O", 0.862, 0.5334, 0.7073], ["O", 0.7197, 0.632, 0.7925], ["O", 0.1409, 0.6088, 0.9776], ["La", 0.2779, 0.2356, 0.5991], ["Zr", 0.5883, 0.4938, 0.8001], ["O", 0.3711, 0.3003, 0.8779], ["O", 0.3991, 0.7865, 0.6958], ["Zr", 0.9861, 0.4649, 0.5879], ["O", 0.9604, 0.7885, 0.8764], ["O", 0.9586, 0.2823, 0.9515], ["O", 0.1758, 0.3619, 0.4923], ["O", 0.6128, 0.495, 0.7382], ["Zr", 0.4836, 0.9929, 0.9516], ["O", 0.508, 0.0703, 0.8993], ["O", 0.0103, 0.2972, 0.5539], ["O", 0.699, 0.0466, 0.5527], ["O", 0.6516, 0.5899, 0.4689], ["Zr", 0.7773, 0.5139, 0.5104], ["La", 0.8992, 0.6523, 0.8264], ["O", 0.7729, 0.838, 0.6319], ["O", 0.4277, 0.4563, 0.7878], ["O", 0.7431, 0.9892, 0.6974], ["Zr", 0.1262, 0.8203, 0.778], ["O", 0.8584, 0.1915, 0.4997], ["O", 0.9086, 0.3427, 0.6278], ["O", 0.9569, 0.8244, 0.7938], ["O", 0.9575, 0.4811, 0.7935], ["O", 0.3272, 0.5305, 0.711], ["O", 0.7022, 0.6052, 0.5578], ["O", 0.9174, 0.0524, 0.7982], ["O", 0.191, 0.0845, 0.5675], ["Zr", 0.7822, 0.7487, 0.5808], ["O", 0.995, 0.7579, 0.9525], ["Zr", 0.0062, 0.2294, 0.6592], ["La", 0.5654, 0.8121, 0.655], ["La", 0.8186, 0.2146, 0.5737], ["O", 0.2851, 0.6328, 0.5568], ["O", 0.1081, 0.1558, 0.4665], ["La", 0.2702, 0.9695, 0.5181], ["O", 0.7529, 0.8609, 0.8356], ["O", 0.9896, 0.4925, 0.8795], ["O", 0.3874, 0.1014, 0.8226], ["La", 0.8302, 0.8195, 0.9297], ["Zr", 0.0089, 0.2883, 0.497], ["O", 0.9516, 0.094, 0.6112], ["O", 0.6211, 0.2816, 0.6778], ["Zr", 0.5173, 0.0807, 0.7837], ["O", 0.6361, 0.6384, 0.9713], ["Zr", 0.5194, 0.3532, 0.5472], ["O", 0.8437, 0.6709, 0.4931], ["O", 0.2888, 0.5767, 0.8889], ["O", 0.5309, 0.4806, 0.5853], ["O", 0.8391, 0.7569, 0.7209], ["Zr", 0.0487, 0.3685, 0.8302], ["O", 0.8998, 0.6141, 0.6085], ["O", 0.0463, 0.0396, 0.8903], ["O", 0.2943, 0.7618, 0.7655], ["O", 0.22, 0.8066, 0.4888], ["O", 0.5362, 0.0057, 0.6231], ["Zr", 0.9342, 0.404, 0.7382], ["Zr", 0.0899, 0.1111, 0.782], ["La", 0.8048, 0.9842, 0.4996], ["O", 0.7337, 0.13, 0.6379], ["O", 0.6752, 0.3559, 0.5045], ["Zr", 0.5587, 0.1796, 0.6277], ["La", 0.7727, 0.9067, 0.7613], ["Zr", 0.4645, 0.8174, 0.7544], ["O", 0.0555, 0.5484, 0.541], ["O", 0.6199, 0.8189, 0.568], ["La", 0.3247, 0.2858, 0.8021], ["O", 0.7405, 0.6809, 0.8843], ["O", 0.4723, 0.1804, 0.5709], ["La", 0.7092, 0.4747, 0.6214], ["La", 0.4927, 0.6512, 0.5516], ["O", 0.1511, 0.1431, 0.6488], ["O", 0.8747, 0.8467, 0.549], ["O", 0.9416, 0.2702, 0.8651], ["O", 0.8315, 0.0096, 0.8825], ["O", 0.4076, 0.2231, 0.6541], ["Zr", 0.1083, 0.9903, 0.6108], ["Zr", 0.6541, 0.5502, 0.9096], ["O", 0.9935, 0.9421, 0.4863], ["O", 0.5896, 0.1187, 0.9836], ["O", 0.5736, 0.9062, 0.7934], ["O", 0.6659, 0.6276, 0.6623], ["O", 0.1337, 0.9704, 0.7433], ["Zr", 0.2208, 0.4819, 0.5434], ["O", 0.1051, 0.7101, 0.7287], ["O", 0.1549, 0.2026, 0.8316], ["O", 0.3457, 0.3651, 0.5535], ["La", 0.1048, 0.6505, 0.9041], ["O", 0.2122, 0.1834, 0.7491], ["La", 0.7972, 0.217, 0.8082], ["Zr", 0.9601, 0.9401, 0.8458], ["La", 0.0394, 0.7495, 0.5173], ["O", 0.1873, 0.6911, 0.6487], ["Zr", 0.7179, 0.6304, 0.7217], ["Zr", 0.7363, 0.1743, 0.704], ["Zr", 0.6534, 0.9796, 0.8744], ["La", 0.4642, 0.3805, 0.7118], ["O", 0.4349, 0.7137, 0.6152], ["O", 0.8337, 0.4304, 0.5596], ["O", 0.7856, 0.484, 0.9502], ["O", 0.922, 0.432, 0.4773], ["O", 0.9074, 0.1334, 0.6922], ["O", 0.1292, 0.9663, 0.8221], ["La", 0.2492, 0.0748, 0.8751], ["O", 0.4732, 0.4765, 0.5028], ["Zr", 0.2662, 0.6786, 0.7035]]}, "structure_after_r2scan": {"lattice_angstrom": [[11.814, 0.0, 0.0], [0.0, 11.814, 0.0], [0.0, 0.0, 33.072]], "sites_fractional": [["Ga", 0.0284, 0.0213, 0.4406], ["Ga", 0.2119, 0.2654, 0.4475], ["Ga", 0.0092, 0.5113, 0.439], ["Ga", 0.2096, 0.73, 0.441], ["Ga", 0.527, 0.0244, 0.451], ["Ga", 0.7242, 0.2438, 0.4634], ["Ga", 0.5227, 0.4953, 0.4509], ["Ga", 0.7401, 0.7037, 0.4504], ["As", 0.1192, 0.3792, 0.3958], ["Sb", 0.3716, 0.1367, 0.4091], ["As", 0.1294, 0.8811, 0.397], ["Sb", 0.3777, 0.6207, 0.4073], ["As", 0.6272, 0.3669, 0.4048], ["Sb", 0.869, 0.1383, 0.4037], ["As", 0.6272, 0.8704, 0.4099], ["Sb", 0.8719, 0.6269, 0.395], ["Ga", 0.0052, 0.2453, 0.3555], ["Ga", 0.2486, 0.008, 0.3572], ["Ga", 0.0116, 0.7563, 0.3549], ["Ga", 0.2467, 0.5049, 0.3571], ["Ga", 0.5087, 0.251, 0.3588], ["Ga", 0.7433, 0.9996, 0.3605], ["Ga", 0.5086, 0.7487, 0.3605], ["Ga", 0.7334, 0.4933, 0.3569], ["As", 0.125, 0.125, 0.3126], ["Sb", 0.375, 0.375, 0.3126], ["As", 0.125, 0.625, 0.3126], ["Sb", 0.375, 0.875, 0.3126], ["As", 0.625, 0.125, 0.3126], ["Sb", 0.875, 0.375, 0.3126], ["As", 0.625, 0.625, 0.3126], ["Sb", 0.875, 0.875, 0.3126], ["Ga", 0.0087, 0.0, 0.2679], ["Ga", 0.2413, 0.25, 0.2679], ["Ga", 0.0087, 0.5, 0.2679], ["Ga", 0.2413, 0.75, 0.2679], ["Ga", 0.5087, 0.0, 0.2679], ["Ga", 0.7413, 0.25, 0.2679], ["Ga", 0.5087, 0.5, 0.2679], ["Ga", 0.7413, 0.75, 0.2679], ["As", 0.125, 0.375, 0.2233], ["Sb", 0.375, 0.125, 0.2233], ["As", 0.125, 0.875, 0.2233], ["Sb", 0.375, 0.625, 0.2233], ["As", 0.625, 0.375, 0.2233], ["Sb", 0.875, 0.125, 0.2233], ["As", 0.625, 0.875, 0.2233], ["Sb", 0.875, 0.625, 0.2233], ["Ga", 0.0087, 0.25, 0.1786], ["Ga", 0.2413, 0.0, 0.1786], ["Ga", 0.0087, 0.75, 0.1786], ["Ga", 0.2413, 0.5, 0.1786], ["Ga", 0.5087, 0.25, 0.1786], ["Ga", 0.7413, 0.0, 0.1786], ["Ga", 0.5087, 0.75, 0.1786], ["Ga", 0.7413, 0.5, 0.1786], ["As", 0.125, 0.125, 0.134], ["Sb", 0.375, 0.375, 0.134], ["As", 0.125, 0.625, 0.134], ["Sb", 0.375, 0.875, 0.134], ["As", 0.625, 0.125, 0.134], ["Sb", 0.875, 0.375, 0.134], ["As", 0.625, 0.625, 0.134], ["Sb", 0.875, 0.875, 0.134], ["Ga", 0.006, 0.999, 0.0864], ["Ga", 0.2368, 0.2515, 0.0904], ["Ga", 0.0076, 0.4978, 0.0899], ["Ga", 0.2496, 0.7478, 0.0865], ["Ga", 0.5116, 0.9945, 0.0879], ["Ga", 0.7462, 0.2485, 0.0901], ["Ga", 0.5065, 0.502, 0.089], ["Ga", 0.7433, 0.7508, 0.09], ["As", 0.1184, 0.3692, 0.0457], ["Sb", 0.3601, 0.1172, 0.0446], ["As", 0.1348, 0.877, 0.041], ["Sb", 0.38, 0.6181, 0.0397], ["As", 0.6355, 0.3855, 0.0452], ["Sb", 0.8652, 0.1236, 0.0428], ["As", 0.6362, 0.8735, 0.0436], ["Sb", 0.8822, 0.6311, 0.0451], ["Ga", 0.0206, 0.2305, 0.0004], ["Ga", 0.2131, 0.0206, 0.9897], ["Ga", 0.0482, 0.7211, 0.0016], ["Ga", 0.2256, 0.4949, 0.0014], ["Ga", 0.5308, 0.2281, 0.0177], ["Ga", 0.7236, 0.0158, 0.9906], ["Ga", 0.5329, 0.737, 0.9991], ["Ga", 0.7343, 0.5312, 0.9996], ["O", 0.7249, 0.4207, 0.8799], ["O", 0.6552, 0.1039, 0.4645], ["O", 0.5441, 0.8376, 0.8773], ["O", 0.6549, 0.9401, 0.9426], ["O", 0.8641, 0.9978, 0.9632], ["O", 0.4792, 0.6769, 0.7973], ["O", 0.5521, 0.5678, 0.8579], ["O", 0.7634, 0.2118, 0.9137], ["O", 0.6708, 0.0922, 0.7566], ["O", 0.467, 0.9917, 0.501], ["Zr", 0.3569, 0.4391, 0.9111], ["Zr", 0.8635, 0.366, 0.91], ["O", 0.9832, 0.254, 0.7803], ["O", 0.2686, 0.4071, 0.9587], ["Zr", 0.9118, 0.1097, 0.9214], ["O", 0.0312, 0.3314, 0.6983], ["O", 0.5204, 0.4342, 0.9276], ["O", 0.603, 0.7633, 0.7271], ["Zr", 0.536, 0.9657, 0.5584], ["La", 0.9636, 0.703, 0.6715], ["La", 0.2918, 0.5894, 0.8133], ["O", 0.302, 0.0074, 0.9437], ["O", 0.6266, 0.1007, 0.8357], ["O", 0.1195, 0.687, 0.8244], ["O", 0.1473, 0.4186, 0.5963], ["O", 0.4536, 0.8304, 0.9663], ["O", 0.102, 0.1175, 0.9754], ["O", 0.4497, 0.2065, 0.7549], ["Zr", 0.6081, 0.7373, 0.8362], ["O", 0.4187, 0.971, 0.7413], ["O", 0.6301, 0.2926, 0.5907], ["La", 0.272, 0.0504, 0.7016], ["Zr", 0.8266, 0.9782, 0.6442], ["O", 0.7889, 0.2853, 0.7368], ["O", 0.1375, 0.8475, 0.5713], ["La", 0.5782, 0.2604, 0.884], ["O", 0.978, 0.8927, 0.6479], ["O", 0.1851, 0.4199, 0.8209], ["O", 0.2365, 0.9199, 0.6394], ["Zr", 0.2761, 0.7746, 0.6047], ["O", 0.6233, 0.3343, 0.8169], ["O", 0.1001, 0.6257, 0.4593], ["O", 0.3773, 0.8797, 0.5625], ["O", 0.8514, 0.5208, 0.7073], ["O", 0.7089, 0.6241, 0.7918], ["O", 0.1365, 0.6064, 0.9786], ["La", 0.2624, 0.231, 0.5999], ["Zr", 0.5763, 0.4875, 0.8002], ["O", 0.3752, 0.3054, 0.8765], ["O", 0.3911, 0.7699, 0.6957], ["Zr", 0.9769, 0.4584, 0.5876], ["O", 0.9504, 0.7753, 0.8758], ["O", 0.955, 0.2707, 0.9511], ["O", 0.1676, 0.3605, 0.4916], ["O", 0.6011, 0.4842, 0.7383], ["Zr", 0.4788, 0.9895, 0.9544], ["O", 0.5093, 0.0687, 0.9029], ["O", 0.0042, 0.2924, 0.5536], ["O", 0.6918, 0.0449, 0.5516], ["O", 0.6443, 0.5876, 0.4685], ["Zr", 0.7678, 0.5035, 0.5096], ["La", 0.8889, 0.6384, 0.8257], ["O", 0.754, 0.8284, 0.6245], ["O", 0.4177, 0.4403, 0.7877], ["O", 0.72, 0.9716, 0.6919], ["Zr", 0.1109, 0.8075, 0.7765], ["O", 0.8532, 0.1879, 0.4992], ["O", 0.8983, 0.3362, 0.627], ["O", 0.9416, 0.81, 0.7921], ["O", 0.9415, 0.4634, 0.7936], ["O", 0.3117, 0.5182, 0.7125], ["O", 0.6889, 0.5927, 0.5575], ["O", 0.9042, 0.0389, 0.7976], ["O", 0.178, 0.0791, 0.5679], ["Zr", 0.7741, 0.7418, 0.573], ["O", 0.9938, 0.7562, 0.952], ["Zr", 0.988, 0.215, 0.6581], ["La", 0.5639, 0.8065, 0.6573], ["La", 0.8061, 0.2111, 0.5726], ["O", 0.2783, 0.6288, 0.5568], ["O", 0.1039, 0.1528, 0.4658], ["La", 0.2624, 0.9713, 0.5176], ["O", 0.7462, 0.8537, 0.8341], ["O", 0.9812, 0.4781, 0.8796], ["O", 0.3759, 0.083, 0.8244], ["La", 0.8218, 0.8066, 0.9307], ["Zr", 0.0022, 0.2841, 0.4969], ["O", 0.9388, 0.086, 0.6093], ["O", 0.6004, 0.2637, 0.6783], ["Zr", 0.5047, 0.0646, 0.7844], ["O", 0.64, 0.6406, 0.9717], ["Zr", 0.505, 0.3478, 0.547], ["O", 0.8281, 0.6734, 0.4988], ["O", 0.2798, 0.574, 0.8866], ["O", 0.5156, 0.4755, 0.5844], ["O", 0.8267, 0.7471, 0.7169], ["Zr", 0.035, 0.3523, 0.8299], ["O", 0.8903, 0.6069, 0.6063], ["O", 0.0313, 0.026, 0.8897], ["O", 0.2804, 0.75, 0.7646], ["O", 0.2153, 0.8064, 0.4886], ["O", 0.5313, 0.9943, 0.6195], ["Zr", 0.9214, 0.3891, 0.7374], ["Zr", 0.0776, 0.0962, 0.7814], ["La", 0.801, 0.9782, 0.4999], ["O", 0.7216, 0.1246, 0.6362], ["O", 0.6691, 0.3516, 0.5027], ["Zr", 0.5439, 0.1678, 0.6261], ["La", 0.759, 0.8929, 0.7591], ["Zr", 0.4513, 0.8023, 0.7544], ["O", 0.0474, 0.5426, 0.5403], ["O", 0.6217, 0.8146, 0.5519], ["La", 0.3136, 0.27, 0.8044], ["O", 0.7337, 0.6731, 0.8833], ["O", 0.457, 0.1753, 0.5706], ["La", 0.6965, 0.4718, 0.6193], ["La", 0.4842, 0.6477, 0.5486], ["O", 0.1359, 0.1318, 0.6492], ["O", 0.8798, 0.8481, 0.5497], ["O", 0.9269, 0.2566, 0.865], ["O", 0.8187, 0.9948, 0.8844], ["O", 0.3898, 0.2003, 0.6542], ["Zr", 0.0973, 0.9813, 0.6107], ["Zr", 0.6492, 0.5438, 0.9105], ["O", 0.9885, 0.9366, 0.4846], ["O", 0.5877, 0.1106, 0.9873], ["O", 0.5602, 0.8898, 0.7944], ["O", 0.6539, 0.6172, 0.6632], ["O", 0.1198, 0.9595, 0.7429], ["Zr", 0.2115, 0.4786, 0.5436], ["O", 0.0924, 0.7001, 0.7263], ["O", 0.1414, 0.1862, 0.8325], ["O", 0.3334, 0.358, 0.5526], ["La", 0.096, 0.6386, 0.9035], ["O", 0.2014, 0.1716, 0.7504], ["La", 0.784, 0.2036, 0.8054], ["Zr", 0.9408, 0.9251, 0.8446], ["La", 0.0381, 0.7459, 0.518], ["O", 0.1844, 0.6828, 0.6466], ["Zr", 0.7087, 0.6171, 0.7214], ["Zr", 0.7193, 0.1574, 0.7021], ["Zr", 0.6436, 0.9738, 0.8764], ["La", 0.4516, 0.3692, 0.7141], ["O", 0.4369, 0.7171, 0.6126], ["O", 0.8251, 0.423, 0.5586], ["O", 0.7872, 0.4823, 0.9506], ["O", 0.9155, 0.4294, 0.4771], ["O", 0.8905, 0.1142, 0.6903], ["O", 0.114, 0.9478, 0.8216], ["La", 0.2284, 0.0485, 0.8738], ["O", 0.4656, 0.4711, 0.5018], ["Zr", 0.2544, 0.6673, 0.7025]]}, "definitions": "The barrier for holes is the channel's valence edge less the insulator's, and that for electrons is the insulator's conduction edge less the channel's. By our own rule, the glass's valence edge passes over one filled level for every 20 anions, which in oxides usually puts it 0.2 to 0.7 eV under the highest, and with nitrogen can put it further. Its conduction edge passes over up to as many empty levels that are spread over fewer than ten atoms.", "run_times": ["r²SCAN and HSE06 on the channel's crystal in our DFT code (8 atoms): 91 s on 16 vCPUs (AMD EPYC).", "melt, quench and vibrations of the glass with PET-MAD, 6 runs (98 atoms): 708 to 824 s each on 4 vCPUs (Intel Xeon).", "r²SCAN relaxation of the glass in our DFT code, 6 runs (98 atoms): 171 to 575 s each on 16 vCPUs (AMD EPYC, Intel Xeon).", "levels of the glass in our DFT code, once with HSE06 and twice with dielectric-dependent PBE0, 6 runs (98 atoms): 228 to 655 s each on 16 vCPUs (AMD EPYC, Intel Xeon).", "melt and quench of the insulator on the channel with PET-MAD, 10 runs (240 atoms): 626 to 1,362 s each on 16 vCPUs (AMD EPYC, Intel Xeon).", "r²SCAN relaxation of the stack in our DFT code, 10 runs (240 atoms): 309 to 673 s each on 16 vCPUs (AMD EPYC, Intel Xeon)."]}